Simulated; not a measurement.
{"material": "amorphous SiO₂/largely crystalline HfO₂ with an oxide layer of Tm, at 10.9×10¹⁴ cations/cm²", "family": "thinner and thicker dipole layers between amorphous silica and largely crystalline hafnia", "design": {"dopant": "Tm", "codopant": null, "share": 50, "cations": 12}, "added_cations_1e14_per_cm2": {"Tm": 10.88}, "method": "Learned potentials made this structure. NEP89 quenched the two films, and PET-MAD relaxed them, and then, with every mass set to 25 u, melted the middle of the stack at 5000 K, held it at 3200 K for 4.5 ps, cooled it to 1400 K in 9 ps and then to 100 K, and relaxed it. r²SCAN in our DFT code at 500 eV (PAW, Γ point, dipole correction) then relaxed it for up to 12 steps, towards 0.12 eV/Å. Atoms tagged 0 stayed where the potentials put them, and those tagged 2 moved as one body. The undoped stacks' and crystalline oxides' values were calculated beforehand in our DFT code, with the same PAW files. A threshold shift is the vacuum step of a blank, which is the same stack with a layer of HfO₂, less this stack's. The learned potential is poor for open 4f shells, so it melted Lu in place of Tm, and only the DFT relaxation tells the two apart. There Tm is trivalent, with its 4f electrons held in the core, so their levels are left out of the gap. The blank's layer has as many cations as this one. What HSE06 adds to the blank is taken from a blank with eight. No cell was tested for whether bonds still join the silica to the hafnia.", "check_against_measurements": "At this dose the method failed its check. With La, Al and Y, mean shifts from the blank were 0.37 V off, where predicting no shift gives 0.29, though the three came out in the measured order. From the stack with no layer, which wasn't the check's zero, they were 0.20 V off. The measured values were interpolated or scaled from other doses, and the other elements and quantities are unchecked at this one. No measured shift was compared for Tm.", "limits": "There is no silicon channel, gate metal or fixed charge, and the layer was put at the interface by hand. The potentials have no explicit long-range electrostatics. PET-MAD's energies favour large dipoles more than r²SCAN's do, so it probably exaggerates differences between layers. The slab's free faces can set its gap. The melt's height is fixed by an assumed volume for each oxide, which the added thickness mostly repeats.", "note": "This is one small glass. Its step scatters from glass to glass by 0.6 to 1.2 V, depending on the layer, so only the mean of many is a prediction. A state's shares are as our DFT code divides it among the atoms, and another division would give other shares.", "caution": "Some of these results are doubtful; see the notes after them.", "zero_of_the_shifts": "The blank only adds HfO₂ to HfO₂, which should shift nothing, yet its vacuum step lies 0.41 ± 0.05 V from that of the stack with no layer, for an unknown cause. So the zero of these shifts is unsure by about that much, and those from the blank were mostly more negative than the measured ones. This layer's mean shift is negative from the blank and positive from the stack with no layer, so the calculation doesn't show which way it moves a threshold.", "threshold_shift_of_all_cells_V": {"mean": -0.392, "standard_error": 0.08, "cells": 128, "mean_from_the_stack_with_no_layer": 0.018}, "r2SCAN": {"vacuum_step_hafnia_less_silica_eV": -0.396, "slab_gap_eV": 4.183, "highest_filled_state_shares": {"O": 0.95, "Si": 0.0, "Hf": 0.03, "Tm": 0.02}, "lowest_empty_state_shares": {"O": 0.66, "Si": 0.11, "Hf": 0.03, "Tm": 0.2}, "threshold_shift_V": -1.435, "largest_force_left_eV_per_angstrom": 0.072, "dopants": {"Tm": {"effective_coordination_number": 5.12, "oxygen_bond_angstrom": 2.206, "share_of_its_oxygens_on_Si": 0.46, "share_of_its_oxygens_on_Hf": 0.56}}, "Si_O_Si_bridges": 39, "oxygens_on_one_Si": 18, "O_O_bonds": 0}, "structure_from_the_learned_potentials": {"cell_angstrom": [10.5, 10.5, 31.0], "elements": "O Si O Si O O O Si Si Si Si O O O O O O O Si O O O O O O O O Si Si O O O Si Si Si Si O O O O O Si O Si Si O O Si O O O Si Si Si O O Si O O O O O O O O O O Si Si O O Si O O O Hf Hf O O O O Hf Hf O O Hf O O O Hf Hf O Hf O O O O O O Hf Hf Hf O Hf Hf O O O O O O O O O Hf Hf Hf O O O O Hf Hf O O O Hf O O Hf O Hf Hf O Hf O O O O Hf O O O O O O O O O O O Tm O Tm O O O O Tm Tm Tm O O Tm O Tm Tm Tm O Tm O O Tm Tm", "tags": "000111001000100001110011001000101100001100001110000111111100111110111110122111221122221221111121112222111211111111122221222222111121212122122222111111111111111111111111111111", "positions_angstrom": [[5.39, 8.342, 6.105], [2.246, 3.444, 6.189], [2.34, 6.485, 8.173], [3.585, 9.096, 11.138], [9.131, 5.191, 10.99], [9.897, 7.274, 12.458], [1.194, 2.421, 5.472], [0.856, 8.887, 6.688], [8.992, 4.111, 9.773], [4.861, 2.137, 6.804], [2.404, 6.354, 6.544], [0.125, 1.775, 7.797], [9.371, 9.282, 10.889], [1.341, 10.381, 6.25], [5.27, 7.155, 8.421], [6.27, 3.005, 6.816], [5.158, 4.375, 8.664], [3.622, 3.039, 10.541], [1.228, 1.989, 13.53], [4.893, 5.406, 12.893], [3.773, 2.955, 5.897], [7.704, 4.504, 8.699], [7.385, 8.037, 12.42], [3.749, 0.723, 15.961], [3.962, 6.274, 6.175], [1.108, 8.76, 8.285], [2.578, 8.231, 10.238], [6.443, 4.4, 7.668], [5.823, 9.786, 6.719], [7.312, 9.922, 6.13], [7.357, 0.32, 10.475], [1.628, 7.661, 5.949], [2.454, 4.765, 16.838], [7.374, 1.841, 10.987], [0.986, 2.712, 8.777], [5.941, 8.342, 9.276], [6.418, 5.698, 6.676], [5.719, 9.681, 8.348], [5.107, 8.54, 10.686], [3.449, 0.232, 10.941], [4.353, 1.982, 8.355], [0.433, 1.247, 6.293], [5.031, 0.62, 6.245], [8.786, 10.09, 6.683], [8.909, 8.57, 12.355], [6.789, 8.793, 16.979], [5.775, 3.496, 15.161], [1.553, 7.498, 9.187], [9.752, 8.802, 6.42], [9.444, 0.815, 5.831], [1.853, 4.984, 5.854], [2.752, 1.702, 10.912], [10.46, 6.083, 11.522], [7.281, 10.375, 17.095], [9.175, 9.669, 13.489], [1.701, 3.201, 14.552], [5.654, 7.988, 16.075], [6.066, 2.643, 10.45], [0.121, 3.906, 9.424], [8.699, 10.322, 8.298], [7.516, 8.284, 9.503], [6.293, 0.694, 18.121], [10.199, 2.34, 13.182], [0.507, 6.7, 10.094], [1.522, 1.682, 9.893], [2.088, 3.343, 7.788], [1.07, 5.323, 12.437], [8.317, 9.706, 9.755], [4.824, 3.031, 9.491], [8.617, 2.638, 10.337], [7.323, 2.004, 12.605], [5.295, 6.881, 6.819], [7.254, 0.786, 15.762], [7.675, 0.615, 25.524], [7.347, 9.365, 23.711], [1.795, 4.271, 20.057], [7.023, 4.89, 16.257], [1.476, 9.574, 16.381], [10.116, 0.62, 25.474], [4.819, 9.371, 23.515], [3.018, 5.439, 15.475], [6.784, 4.319, 19.583], [0.985, 4.114, 24.0], [2.424, 4.113, 25.526], [4.866, 7.619, 25.473], [8.821, 5.865, 25.1], [6.238, 4.48, 21.662], [7.675, 4.114, 25.528], [2.098, 2.364, 23.712], [7.013, 1.115, 20.09], [4.764, 5.867, 21.493], [1.012, 0.304, 21.945], [3.697, 7.389, 18.792], [0.111, 9.636, 20.0], [2.425, 0.614, 25.526], [5.855, 0.716, 21.834], [6.028, 7.547, 21.917], [8.879, 4.137, 16.826], [7.347, 2.366, 23.713], [3.57, 5.864, 25.101], [3.571, 9.363, 25.1], [6.235, 4.116, 24.001], [5.976, 3.953, 17.706], [9.958, 6.04, 21.379], [5.178, 9.271, 21.266], [2.097, 9.365, 23.712], [0.741, 4.32, 21.769], [8.675, 7.525, 20.931], [2.127, 8.619, 18.971], [0.198, 3.441, 19.017], [7.892, 2.682, 19.156], [3.488, 7.597, 21.02], [7.156, 9.587, 20.418], [5.462, 6.062, 19.585], [4.056, 2.1, 21.384], [0.984, 0.615, 24.0], [8.821, 2.365, 25.102], [10.116, 4.12, 25.47], [10.07, 2.372, 23.516], [5.171, 8.637, 19.343], [7.676, 7.614, 25.525], [0.985, 7.615, 23.998], [8.82, 9.364, 25.1], [2.425, 7.613, 25.524], [10.069, 9.374, 23.514], [10.069, 5.874, 23.515], [1.876, 9.131, 21.006], [8.088, 4.608, 14.383], [0.761, 7.679, 21.913], [9.758, 5.523, 18.219], [2.097, 5.863, 23.711], [0.31, 9.272, 17.957], [6.235, 7.615, 24.0], [0.628, 5.98, 19.741], [6.234, 0.614, 23.999], [2.323, 2.241, 12.359], [7.348, 5.864, 23.714], [10.116, 7.62, 25.471], [8.791, 10.351, 17.724], [3.57, 2.364, 25.102], [4.82, 2.37, 23.517], [4.865, 4.119, 25.473], [4.866, 0.616, 25.472], [4.819, 5.873, 23.516], [4.317, 7.736, 16.945], [10.057, 1.982, 15.727], [5.151, 8.799, 14.771], [3.512, 10.478, 21.105], [0.637, 0.94, 18.195], [6.286, 6.628, 15.449], [7.629, 5.969, 17.982], [0.327, 1.484, 20.339], [2.966, 3.197, 17.04], [2.86, 4.792, 13.511], [8.658, 5.095, 20.072], [8.81, 1.049, 20.974], [1.591, 0.576, 14.195], [2.35, 2.29, 20.325], [9.382, 2.15, 17.716], [10.107, 4.001, 14.976], [9.125, 9.495, 21.553], [3.566, 8.717, 12.706], [9.892, 7.492, 17.826], [7.164, 7.637, 19.352], [5.416, 2.525, 20.043], [6.467, 3.947, 13.287], [3.039, 9.583, 14.89], [1.742, 1.422, 16.376], [3.521, 4.3, 21.252], [8.71, 1.018, 14.141], [0.792, 4.918, 16.724], [2.851, 5.467, 18.323], [5.514, 7.528, 13.05], [5.049, 2.221, 16.75]]}, "structure_after_r2SCAN": {"cell_angstrom": [10.5, 10.5, 31.0], "elements": "O Si O Si O O O Si Si Si Si O O O O O O O Si O O O O O O O O Si Si O O O Si Si Si Si O O O O O Si O Si Si O O Si O O O Si Si Si O O Si O O O O O O O O O O Si Si O O Si O O O Hf Hf O O O O Hf Hf O O Hf O O O Hf Hf O Hf O O O O O O Hf Hf Hf O Hf Hf O O O O O O O O O Hf Hf Hf O O O O Hf Hf O O O Hf O O Hf O Hf Hf O Hf O O O O Hf O O O O O O O O O O O Tm O Tm O O O O Tm Tm Tm O O Tm O Tm Tm Tm O Tm O O Tm Tm", "tags": "000111001000100001110011001000101100001100001110000111111100111110111110122111221122221221111121112222111211111111122221222222111121212122122222111111111111111111111111111111", "positions_angstrom": [[5.39, 8.342, 6.105], [2.246, 3.444, 6.189], [2.34, 6.485, 8.173], [3.567, 9.101, 11.115], [9.083, 5.19, 10.941], [9.872, 7.244, 12.433], [1.194, 2.421, 5.472], [0.856, 8.887, 6.688], [8.986, 4.088, 9.752], [4.861, 2.137, 6.804], [2.404, 6.354, 6.544], [0.125, 1.775, 7.797], [9.358, 9.266, 10.885], [1.341, 10.381, 6.25], [5.27, 7.155, 8.421], [6.27, 3.005, 6.816], [5.158, 4.375, 8.664], [3.621, 3.05, 10.53], [1.099, 1.997, 13.393], [4.79, 5.424, 12.72], [3.773, 2.955, 5.897], [7.704, 4.504, 8.699], [7.344, 7.979, 12.316], [3.535, 0.788, 15.804], [3.962, 6.274, 6.175], [1.108, 8.76, 8.285], [2.591, 8.236, 10.191], [6.443, 4.4, 7.668], [5.823, 9.786, 6.719], [7.312, 9.922, 6.13], [7.324, 0.289, 10.423], [1.628, 7.661, 5.949], [2.239, 4.814, 16.664], [7.372, 1.806, 10.93], [0.986, 2.712, 8.777], [5.941, 8.342, 9.276], [6.418, 5.698, 6.676], [5.719, 9.681, 8.348], [5.099, 8.569, 10.672], [3.452, 0.243, 10.936], [4.353, 1.982, 8.355], [0.433, 1.247, 6.293], [5.031, 0.62, 6.245], [8.786, 10.09, 6.683], [8.859, 8.52, 12.33], [6.567, 8.84, 16.851], [5.549, 3.524, 14.913], [1.553, 7.498, 9.187], [9.752, 8.802, 6.42], [9.444, 0.815, 5.831], [1.853, 4.984, 5.854], [2.754, 1.708, 10.905], [10.411, 6.062, 11.482], [7.056, 10.43, 16.909], [9.095, 9.582, 13.494], [1.52, 3.187, 14.456], [5.435, 8.102, 15.903], [6.068, 2.651, 10.432], [0.121, 3.906, 9.424], [8.699, 10.322, 8.298], [7.52, 8.263, 9.456], [6.048, 0.762, 17.895], [10.094, 2.328, 12.954], [0.497, 6.693, 10.075], [1.533, 1.679, 9.878], [2.088, 3.343, 7.788], [0.971, 5.244, 12.389], [8.314, 9.679, 9.743], [4.821, 3.034, 9.484], [8.61, 2.601, 10.269], [7.293, 1.954, 12.532], [5.295, 6.881, 6.819], [7.077, 0.823, 15.565], [7.355, 0.701, 25.287], [7.027, 9.451, 23.474], [1.515, 4.363, 19.835], [6.797, 4.974, 16.026], [1.264, 9.665, 16.231], [9.796, 0.706, 25.236], [4.498, 9.458, 23.277], [2.877, 5.458, 15.319], [6.491, 4.392, 19.355], [0.664, 4.201, 23.762], [2.104, 4.2, 25.289], [4.545, 7.706, 25.236], [8.5, 5.952, 24.862], [5.932, 4.554, 21.426], [7.355, 4.201, 25.291], [1.777, 2.451, 23.475], [6.723, 1.2, 19.876], [4.463, 5.958, 21.253], [0.694, 0.38, 21.717], [3.414, 7.495, 18.558], [-0.17, 9.725, 19.779], [2.105, 0.7, 25.288], [5.547, 0.816, 21.599], [5.732, 7.629, 21.666], [8.649, 4.217, 16.579], [7.027, 2.453, 23.475], [3.249, 5.951, 24.864], [3.25, 9.45, 24.862], [5.914, 4.203, 23.764], [5.73, 4.055, 17.454], [9.667, 6.123, 21.14], [4.883, 9.364, 21.027], [1.777, 9.451, 23.474], [0.437, 4.397, 21.536], [8.402, 7.615, 20.7], [1.848, 8.7, 18.76], [-0.087, 3.543, 18.792], [7.598, 2.774, 18.933], [3.197, 7.672, 20.779], [6.858, 9.675, 20.196], [5.173, 6.146, 19.341], [3.766, 2.203, 21.146], [0.663, 0.702, 23.763], [8.501, 2.452, 24.864], [9.796, 4.207, 25.233], [9.75, 2.458, 23.278], [4.876, 8.728, 19.108], [7.355, 7.701, 25.288], [0.664, 7.702, 23.76], [8.5, 9.451, 24.863], [2.104, 7.7, 25.287], [9.748, 9.461, 23.277], [9.748, 5.96, 23.277], [1.585, 9.215, 20.783], [7.88, 4.695, 14.162], [0.457, 7.765, 21.678], [9.497, 5.616, 17.979], [1.777, 5.95, 23.474], [0.047, 9.355, 17.757], [5.914, 7.702, 23.763], [0.345, 6.067, 19.515], [5.914, 0.701, 23.762], [2.31, 2.292, 12.33], [7.027, 5.951, 23.476], [9.796, 7.706, 25.233], [8.55, 10.414, 17.551], [3.25, 2.45, 24.864], [4.499, 2.457, 23.28], [4.545, 4.206, 25.235], [4.545, 0.703, 25.235], [4.498, 5.96, 23.279], [4.022, 7.9, 16.678], [9.857, 2.06, 15.533], [5.074, 8.977, 14.606], [3.216, 10.565, 20.867], [0.358, 1.029, 17.997], [6.013, 6.728, 15.234], [7.375, 6.081, 17.694], [0.039, 1.593, 20.134], [2.748, 3.258, 16.903], [2.804, 4.703, 13.396], [8.347, 5.213, 19.813], [8.506, 1.139, 20.743], [1.414, 0.57, 14.032], [2.064, 2.385, 20.1], [9.11, 2.238, 17.508], [9.933, 4.089, 14.759], [8.838, 9.585, 21.325], [3.468, 8.671, 12.651], [9.665, 7.566, 17.575], [6.876, 7.689, 19.159], [5.114, 2.608, 19.779], [6.328, 3.921, 13.059], [2.885, 9.586, 14.807], [1.527, 1.479, 16.224], [3.227, 4.381, 21.037], [8.643, 0.991, 14.029], [0.586, 4.986, 16.494], [2.595, 5.557, 18.126], [5.454, 7.513, 13.004], [4.842, 2.278, 16.562]]}, "notes_on_the_results": {"known_limit": "Where our DFT code holds a lanthanide's 4f shell in the core, it uses pslibrary's PAW files with an added f projector. That projector was set by agreement with VASP, so a repeat in VASP isn't wholly independent. "}, "run_times": ["melt and quench of 2 cells with the learned potential PET-MAD, 64 runs (174 atoms): 3,238 to 5,021 s each on 4 vCPUs (AMD EPYC).", "r²SCAN relaxation in our DFT code, 128 runs (174 atoms): 156 to 1,093 s each on 16 vCPUs (AMD EPYC, Intel Xeon).", "HSE06 single point in our DFT code, 4 runs (174 atoms): 609 to 1,750 s each on 16 vCPUs (AMD EPYC, Intel Xeon)."]}